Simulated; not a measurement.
{"formula": "Zr3N4", "space_group": "I-43d", "property": "the band gap in LAK, TASK, mTASK or HLE17, semilocal stand-ins for a hybrid", "method": {"name": "a meta-GGA made for gaps, starting from the crystal as relaxed in r²SCAN", "program": "VASP 6.6.1", "settings": {"functional": "mTASK"}, "run_in": "mTASK", "in_general": "Each meta-GGA is self-consistent on the ground state's structure and magnetic order, without spin–orbit coupling. Against measured gaps, our mean signed errors for s–p semiconductors and for insulators over 4.5 eV were: TASK +0.1 and −0.5 eV, mTASK +0.4 and +0.5, LAK −0.2 and −2.4, HLE17 −0.3 and −1.7, and r²SCAN −0.6 and −2.5. All were low for oxides with empty d shells, and TASK averaged −0.7 in oxides and fluorides. VASP gives the levels, and our own scripts find the band edges. Any check in GPAW calls Libxc through a wrapper of our own for LAK and HLE17, and makes some of its PAW files afresh."}, "structure": {"cell": {"a": 6.776}, "sites": [["Zr", "12a", 0.375, 0, 0.25], ["N", "16c", 0.0647, 0.0647, 0.0647]], "relaxed_in": "r²SCAN", "starting_structure": "a measured one from the Crystallography Open Database"}, "values": {"band_gap_in_mTASK_in_eV": 1.34, "excess_of_the_least_direct_gap_over_the_band_gap_in_mTASK_in_eV": 0}, "notes_on_the_results": {"notes": ["Band gap in mTASK, by VASP, on the structure that r²SCAN gave: 1.34 eV, direct, at Γ.", "Band gap in r²SCAN itself, by our DFT code in the ground state: 1.01 eV, direct, at Γ."]}, "run_times": {"this_calculation": ["VASP, mTASK ground state and band-edge search (14 atoms, 4×4×4 k-mesh): 1.9 min on 16 vCPUs (Intel Xeon)."]}}